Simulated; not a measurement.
{"formula": "Ca2PdNbO6", "space_group": "P2_1/m", "property": "band gap and magnetic moments under pressure", "method": {"name": "r²SCAN, from cells of slightly less and more volume with the shape and atoms relaxed, at 0 K", "program": "dft", "known_error": "In our tests of r²SCAN on nine mostly stiff crystals without moments, the gap's dE/d ln V was on average 1.0 eV from the measured one and its dE/dP 7 meV per GPa, though a soft crystal's error per GPa can be many times that, and those tests say nothing of a magnet's slopes."}, "notes": ["The remaining notes are on the crystal's structure and ground state.", "r²SCAN can choose the wrong magnetic order, or give one to a crystal that really has none."], "caution": "The crystal's structure or ground state is in some doubt; see the notes after the results.", "structure": {"cell": {"a": 5.492, "b": 7.67, "c": 5.752, "beta": 93.1}, "sites": [["Ca", "2e", 0.0049, 0.25, 0.4283], ["Ca", "2e", 0.4727, 0.25, 0.9445], ["Pd", "2a", 0, 0, 0], ["Nb", "2d", 0.5, 0, 0.5], ["O", "2e", 0.6001, 0.25, 0.5348], ["O", "2e", 0.883, 0.25, 0.0388], ["O", "4f", 0.2155, 0.0501, 0.6794], ["O", "4f", 0.3079, 0.0526, 0.2059]], "relaxed_in": "r²SCAN", "starting_structure": "a calculated one from the Open Quantum Materials Database"}, "values": {"gap_slope_with_pressure_meV_per_GPa": -19.2, "gap_slope_with_log_volume_eV": 2.98, "least_direct_gap_slope_with_log_volume_eV": 3.32, "log_moment_slope_with_log_volume": 0.32, "hydrostatic_bulk_modulus_GPa": 156}, "ground_state": {"method": "r²SCAN", "program": "dft", "energy_above_hull_meV_per_atom": 63, "band_gap_eV": 0.43, "magnetic_order": "antiferromagnetic"}, "notes_on_the_results": {"notes": ["With 2% less and more volume (steps of 0.02 in ln V), and the shape and atoms relaxed, in the same magnetic order, the pressure changes by +3.26 and −2.97 GPa, which is a bulk modulus of 156 GPa. Each 1% of volume changes a by 0.40%, b by 0.30% and c by 0.31%, and the angles too.", "The r²SCAN gap changes by −62 meV when squeezed and by +58 meV when stretched, so dE/d ln V is 2.98 eV and dE/dP is −19.2 meV per GPa.", "The least direct gap changes by −67 meV when squeezed and by +65 meV when stretched, so its dE/d ln V is 3.32 eV and its dE/dP is −21.3 meV per GPa.", "The integral of the spin density's size, which is 0.09 μB per atom, changes by −0.67% when squeezed and by +0.60% when stretched, so d ln m/d ln V is 0.32.", "The remaining notes are on the crystal's structure and ground state.", "Without a U, the gap in r²SCAN of a compound with moments on an open d shell can be several times too narrow."]}, "run_times": {"this_property": ["r²SCAN relaxation in a fixed cell, 7 runs (40 atoms, 90 k-points, spin-polarised): from 59 s (4 steps) to 2.0 min (5 steps) on 16 vCPUs (AMD EPYC), summing to 9.5 min.", "r²SCAN single point with band energies, 3 runs (40 atoms, 90 k-points, bands at 31 k-points, spin-polarised): 47 to 63 s each on 16 vCPUs (AMD EPYC), summing to 2.6 min.", "Together these used 3.2 vCPU-hours."]}}